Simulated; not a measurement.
{"formula": "NaBiMn2Cl8", "space_group": "P2/m", "property": "magnetic ground state among collinear orders", "method": {"name": "r²SCAN+U+rVV10 (U = 1.7 eV on Mn)", "program": "dft", "known_error": "On oxides and halides with a U in our tests, it told rightly whether a magnet has a net moment or is an antiferromagnet in 158 of 184, missed measured ordered moments by 0.3 μB on average, and gave an order to 10 of 11 that really have none. Its competing phases and elements may have used any of our builds. Put on one zero, their energies agreed within 0.13 meV per atom in nine of ten, but about one magnetic run in fifty ended in another state."}, "notes": ["The moments are spins alone, and a site's is that within a sphere whose radius is about 0.4 of its atom's shortest bond.", "A label such as Cl1 counts that element's sites, in the structure's order.", "The values with spin–orbit coupling rest on a further run, with no atom moved and the spins started along c. All the others leave it out.", "In our tests on five chlorides and bromides, the gap in r²SCAN with a U was up to 1.5 eV too narrow.", "With spin–orbit coupling a gap in r²SCAN+U+rVV10 is usually too narrow, so it needn't be nearer the real one than the gap without."], "caution": "Some of these results are doubtful; see the notes after them.", "values": {"magnetic_order": "antiferromagnetic", "kind_of_order_is_decided_in_this_method": true, "net_moment_μB_per_formula_unit": 0.0, "site_moments_μB": {"Mn": [4.47, -4.47], "Cl1": [0.05, -0.05]}, "with_spin_orbit": {"sizes_of_spin_moments_μB": {"Mn": 4.47}}, "without_it_on_the_same_k_points": {"sizes_of_spin_moments_μB": {"Mn": 4.47}}, "list_of_orders": [{"order": "the ground state's order (spins opposed in none of the Mn–Mn pairs at 3.67 Å, none at 4.11 Å, none at 5.98 Å and all at 6.33 Å)", "energy_meV_per_magnetic_atom": -1.9}, {"order": "spins opposed in none of the Mn–Mn pairs at 3.67 Å, all at 4.11 Å, all at 5.98 Å and all at 6.33 Å", "energy_meV_per_magnetic_atom": -1.9}, {"order": "spins opposed in none of the Mn–Mn pairs at 3.67 Å, none at 4.11 Å, all at 5.98 Å and none at 6.33 Å", "energy_meV_per_magnetic_atom": -1.8}, {"order": "spins opposed in none of the Mn–Mn pairs at 3.67 Å, all at 4.11 Å, none at 5.98 Å and none at 6.33 Å", "energy_meV_per_magnetic_atom": -1.6}, {"order": "spins opposed in all of the Mn–Mn pairs at 3.67 Å, none at 4.11 Å, all at 5.98 Å and none at 6.33 Å", "energy_meV_per_magnetic_atom": -1.2}, {"order": "parallel spins", "energy_meV_per_magnetic_atom": 0}]}, "structure": {"cell": {"a": 5.985, "b": 7.779, "c": 6.333, "beta": 90.22}, "sites": [["Na", "1a", 0, 0, 0], ["Bi", "1b", 0, 0.5, 0], ["Mn", "2l", 0.5, 0.2359, 0.5], ["Cl", "2m", 0.2709, 0, 0.6524], ["Cl", "2n", 0.2708, 0.5, 0.648], ["Cl", "4o", 0.2562, 0.2509, 0.1719]], "relaxed_in": "r²SCAN+U+rVV10 (U = 1.7 eV on Mn)", "starting_structure": "a calculated one from the Alexandria database"}, "ground_state": {"method": "r²SCAN+U+rVV10", "program": "dft", "energy_above_hull_meV_per_atom": 25}, "notes_on_the_results": {"notes": ["By their coarse meshes of k-points, the list's energies can be several meV off.", "Spins are parallel out to 5.98 Å, and opposed in all of the Mn–Mn pairs at 6.33 Å and in none at 7.02 Å. The spins form alternating (001) layers, 6.3 Å apart.", "This is the lowest state found from 16 collinear starts. The list's distances and energies, per Mn, are from rougher runs with fewer k-points, on the structure relaxed from parallel spins. With the full k-points, and relaxed only where that promised a gain, this state lies 2.0 meV per Mn below parallel spins. Relaxing this order promised next to no gain, so its structure is the one to which the parallel start relaxed. The list leaves out further states, from −1.4 up."]}}